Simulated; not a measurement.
{"formula": "ErPdSb", "space_group": "F-43m", "property": "the elastic constants, and the bulk, shear and Young's moduli, in a hybrid", "method": {"name": "small strains in a hybrid, starting from the crystal as relaxed in PBE0", "program": "dft", "run_in": "PBE0", "as_run": ["The DFT code strained the relaxed crystal in PBE0. Its stresses are corrected for a coarse k-mesh by runs of r²SCAN."], "in_general": "The crystal is strained slightly along each independent direction, in the hybrid that relaxed it and its own magnetic order. Each cell's atoms are relaxed on a coarse k-mesh, and r²SCAN's change of stress on a fine one corrects for that, except in a magnetic or correlated insulator, or where a strain nearly closes r²SCAN's gap. The moduli are Hill's means at 0 K. The DFT code relaxes the crystal and each strained cell's atoms, and gives the stresses. Our own scripts combine them and fit the constants.", "caveats": ["Those differ slightly, which adds to the error of any difference between the runs, and can by itself fail a check.", "Our PAW files hold the 4f electrons of Er in the core, as those of a trivalent ion, so its 4f moments and levels are left out unless a method treats that shell by name."]}, "notes": ["The DFT code strained the relaxed crystal in PBE0. Its stresses are corrected for a coarse k-mesh by runs of r²SCAN."], "structure": {"cell": {"a": 6.512}, "sites": [["Er", "4a", 0, 0, 0], ["Pd", "4c", 0.25, 0.25, 0.25], ["Sb", "4b", 0.5, 0.5, 0.5]], "relaxed_in": "PBE0", "starting_structure": "a calculated one from the Materials Project"}, "values": {"bulk_modulus_in_GPa": 100, "shear_modulus_in_GPa": 51, "Young's_modulus_in_GPa": 131}, "notes_on_the_results": {"notes": ["Elastic constants in GPa (atoms relaxed under strains of about 1%): C₁₁ = 158, C₁₂ = 70.3, C₄₄ = 56.6.", "A polycrystal, by Hill's mean: bulk modulus 99.5 GPa, shear modulus 51.2 GPa, Young's modulus 131 GPa, Poisson's ratio 0.28.", "Held at the hybrid's lattice and not its own, and with its atoms relaxed, r²SCAN gives a bulk modulus of 102 GPa and a shear modulus of 50.2 GPa."]}, "run_times": {"this_calculation": ["r²SCAN relaxation in a fixed cell for the elastic constants (3 atoms, 16×16×16 k-mesh, 1 step): 33 s on 4 vCPUs (Intel Xeon).", "r²SCAN relaxation in a fixed cell for the elastic constants, 2 runs (3 atoms, 16×16×16 k-mesh): 32 s (4 steps) and 57 s (3 steps) on 16 vCPUs.", "PBE0 relaxation in a fixed cell for the elastic constants, 2 runs (3 atoms, 5×5×5 k-mesh, 2 steps): 21 to 33 s each on 16 vCPUs.", "r²SCAN single point for the elastic constants, 2 runs (3 atoms, 5×5×5 k-mesh): 7 s each on 4 vCPUs (Intel Xeon).", "r²SCAN single point for the elastic constants, 2 runs (3 atoms, 16×16×16 k-mesh): 97 to 99 s each on 4 vCPUs (Intel Xeon).", "Together these used 54 vCPU-minutes."]}}